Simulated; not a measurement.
{"formula": "La3Pd2Sn4", "space_group": "C2/m", "property": "orbital make-up of the electronic states", "method": {"name": "r²SCAN, with Löwdin's projections of the states", "program": "our DFT code", "known_error": "In our tests on 61 crystals, our DFT code and VASP agreed within 0.05 eV on a centre and 1 point on a share nine times in ten, but another choice of orbitals often changes a share by 10 to 60% of itself, and typically moves a centre by 0.1 eV, or by 0.3 for an early metal's d and 0.7 for a metal's p."}, "notes": ["Our DFT code projects the states on free atoms' orbitals, made orthogonal by Löwdin's method, and our own script averages over energy, so counts and shares are approximate.", "A shell's centre is the mean energy of the middle 80% of its filled states, over all its element's atoms, and its marks are the means around their 10% and 90% points. Its count includes its share of the bonds, so a formally empty shell has one too.", "Energies are from the Fermi level, and states are counted down to −12 eV, or −17 for La 5d, Sn 5s and Sn 5p. A shell may have gaps between its marks, so its centre is a mean and needn't be a level. Weight in a distant band can pull a mark far out, and the centre too.", "Densities of states are of both spins, and are converged to about 5%, except beside narrow peaks and in dips. Those at the Fermi level are averaged over about 0.1 eV, so beside a steep edge they take in its tail.", "The rest of the states lies in shells that aren't named, such as most elements' outer s, or in no orbital, as between the atoms. Most metals' empty p shells aren't projected on, so their neighbours' counts and shares take in part of that weight.", "The d shell of La is wide enough to take in part of the neighbours' states, so its weight in the filled states and at the Fermi level can be too high.", "The f shell of La is empty in the free atom, so its count is mixed in from other states, and its weight in the filled states and at the Fermi level depends much on the projection.", "These states are calculated without spin–orbit coupling, which would split Sn 5p."], "values": {"filled_shells": {"La 5d": {"electrons_per_atom": 2.0, "centre_eV": -1.96, "lower_mark_eV": -6.3, "upper_mark_eV": -0.2}, "La 4f": {"electrons_per_atom": 0.2, "centre_eV": -1.36, "lower_mark_eV": -4.1, "upper_mark_eV": -0.2}, "Pd 4d": {"electrons_per_atom": 9.3, "centre_eV": -2.97, "lower_mark_eV": -3.9, "upper_mark_eV": -1.8}, "Sn 5s": {"electrons_per_atom": 1.3, "centre_eV": -7.41, "lower_mark_eV": -9.0, "upper_mark_eV": -3.6}, "Sn 5p": {"electrons_per_atom": 2.8, "centre_eV": -2.18, "lower_mark_eV": -5.0, "upper_mark_eV": -0.4}}, "states_at_the_fermi_level_per_eV_per_atom": 0.52, "mean_states_per_eV_per_atom_in_ranges_from_the_fermi_level": {"−1.5 to 0 eV": 0.72, "−0.3 to 0 eV": 0.71, "0 to 0.3 eV": 0.34, "0 to 1.5 eV": 0.45}, "shares_at_the_fermi_level_percent": {"La 5d": 40, "Sn 5p": 38, "Pd 4d": 10, "La 4f": 5, "Sn 5s": 1, "the rest": 6}, "states_at_the_fermi_level_per_eV_per_atom_of_its_element": {"La 5d": 0.63, "La 4f": 0.075, "Pd 4d": 0.24, "Sn 5s": 0.015, "Sn 5p": 0.44}}, "structure": {"cell": {"a": 11.914, "b": 4.702, "c": 9.068, "beta": 103.67}, "sites": [["La", "2a", 0, 0, 0], ["La", "4i", 0.3394, 0, 0.3424], ["Pd", "4i", 0.4024, 0, 0.7248], ["Sn", "4i", 0.0629, 0, 0.3843], ["Sn", "4i", 0.2723, 0, 0.9199]], "relaxed_in": "r²SCAN", "starting_structure": "a calculated one from the Alexandria database"}, "ground_state": {"method": "r²SCAN", "program": "our DFT code", "energy_above_hull_meV_per_atom": 19, "magnetic_order": "none"}, "notes_on_the_results": {"notes": ["Within 1.5 eV of the Fermi level the density of states, per eV and atom and averaged over about 0.1 eV, is highest (0.94) at −0.55 eV. Within 1.5 eV of the Fermi level it is lowest (0.29) at +0.25 eV."]}, "run_times": {"this_property": ["Our DFT code, r²SCAN single point with density of states (9 atoms, 256 k-points, 1,800-point k-mesh for the density of states): 63 s on 16 vCPUs (AMD EPYC)."]}}